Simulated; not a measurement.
{"formula": "BiAlSe2", "space_group": "R-3m", "property": "orbital make-up of the electronic states", "method": {"name": "r²SCAN+rVV10, with Löwdin's projections of the states", "program": "our DFT code", "known_error": "In our tests on 61 crystals, our DFT code and VASP agreed within 0.05 eV on a centre and 1 point on a share nine times in ten, but another choice of orbitals often changes a share by 10 to 60% of itself, and typically moves a centre by 0.1 eV, or by 0.3 for an early metal's d and 0.7 for a metal's p."}, "notes": ["Our DFT code projects the states on free atoms' orbitals, made orthogonal by Löwdin's method, and our own script averages over energy, so counts and shares are approximate.", "A shell's centre is the mean energy of the middle 80% of its filled states, over all its element's atoms, and its marks are the means around their 10% and 90% points. Its count includes its share of the bonds, so a formally empty shell has one too.", "Energies are from the Fermi level, and states are counted down to −17 eV. A shell may have gaps between its marks, so its centre is a mean and needn't be a level. Weight in a distant band can pull a mark far out, and the centre too.", "Densities of states are of both spins, and are converged to about 5%, except beside narrow peaks and in dips. Those at the Fermi level are averaged over about 0.1 eV, so beside a steep edge they take in its tail.", "The rest of the states lies in shells that aren't named, such as most elements' outer s, or in no orbital, as between the atoms.", "These states are calculated without spin–orbit coupling, which would split Bi 6p and Se 4p."], "values": {"filled_shells": {"Bi 6s": {"electrons_per_atom": 2.0, "centre_eV": -10.84, "lower_mark_eV": -12.6, "upper_mark_eV": -6.6}, "Bi 6p": {"electrons_per_atom": 2.8, "centre_eV": -2.78, "lower_mark_eV": -7.1, "upper_mark_eV": -0.7}, "Al 3p": {"electrons_per_atom": 1.8, "centre_eV": null, "lower_mark_eV": null, "upper_mark_eV": -2.2}, "Se 4p": {"electrons_per_atom": 4.6, "centre_eV": -3.16, "lower_mark_eV": -6.0, "upper_mark_eV": -1.2}}, "states_at_the_fermi_level_per_eV_per_atom": 0.12, "mean_states_per_eV_per_atom_in_ranges_from_the_fermi_level": {"−1.5 to 0 eV": 0.43, "−0.3 to 0 eV": 0.13, "0 to 0.3 eV": 0.13, "0 to 1.5 eV": 0.16}, "shares_at_the_fermi_level_percent": {"Bi 6p": 85, "Se 4p": 6, "Bi 6s": 3, "Al 3p": 1, "the rest": 4}, "states_at_the_fermi_level_per_eV_per_atom_of_its_element": {"Bi 6s": 0.017, "Bi 6p": 0.43, "Al 3p": 0.007, "Se 4p": 0.015}}, "structure": {"cell": {"a": 3.655, "c": 25.731}, "sites": [["Bi", "3a", 0, 0, 0], ["Al", "3b", 0, 0, 0.5], ["Se", "6c", 0, 0, 0.1124]], "relaxed_in": "r²SCAN+rVV10", "starting_structure": "a calculated one from the Alexandria database"}, "ground_state": {"method": "r²SCAN+rVV10", "program": "our DFT code", "energy_above_hull_meV_per_atom": 71, "magnetic_order": "none"}, "notes_on_the_results": {"notes": ["Part of Al 3p lies far down, among the s bands, which pull its lower mark down to −14.0 eV, and can pull its centre too, which comes out at −6.97 eV, so neither is given as a value.", "Within 1.5 eV of the Fermi level the density of states, per eV and atom and averaged over about 0.1 eV, is highest (0.94) at −1.35 eV. Within 1.5 eV of the Fermi level it is lowest (0.12) at the Fermi level."]}, "run_times": {"this_property": ["Our DFT code, r²SCAN+rVV10 single point with density of states (4 atoms, 11×11×11 k-mesh, 21×21×21 k-mesh for the density of states): 17 s on 16 vCPUs (AMD EPYC)."]}}